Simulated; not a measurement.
{"film": "amorphous In–Ga oxide (In:Ga = 3:1)", "defect": "one added H", "method": "Plane-wave PAW DFT in VASP 6.6.1, with the potentials In_d, Ga_d_GW, Zn, O and H, at 450 eV, in a periodic amorphous cell of about 72 metal atoms, made self-consistent at the one k-point (¼, ¼, ¼). Each run begins with a rough one in PBEsol, which in a charged cell gives a BRMIX warning, as it starts from neutral atoms. Every run is a single point at a structure that r²SCAN relaxed in our DFT code, in a cell that a learned potential had quenched. A defect's structure is a minimum from a search about one site. It needn't be the lowest there, nor its charge the stable one. The cell has one defect for about 100 O, and a uniform background cancels any charge. Its O are matched to the perfect film's by the least movement, which also names any vacant site, and a distance from the defect is from the nearest of that site and its H. r²SCAN and LAK are meta-GGAs, and HSE06 is a screened hybrid. A quadrupole coupling, as NMR sees it, is C_Q = eQV_zz/h, where V_zz is the largest principal value in size of the electric field gradient at the nucleus, with the atoms at rest and no spin. η is that tensor's asymmetry, from 0 to 1, and near 1 the sign of C_Q means little. Q is 2.85783 for ²H, −25.58 for ¹⁷O, 772 for ¹¹⁵In, 107 for ⁷¹Ga and 122 for ⁶⁷Zn, in mb (Pyykkö, Mol. Phys. 116, 1328, 2018), the last good to 8%. The cores are frozen, so their polarisation is left out. The atoms described are any H, any hydroxyl's O, the nearest metal to any H on metal and, where electrons are trapped, the nearby metal or pair of metals whose spheres gain most s electrons in r²SCAN. Beside an H, those must also match the metals that hold the electrons in our DFT code. If that leaves no O or no metal, the most changed one is added, which is that within 4 Å whose 1s level the defect moves most, up or down. In, Ga and Zn count as bonded to O within 2.65, 2.35 and 2.5 Å, and to H within 2.45, 2.2 and 2.25, and H to O within 1.3.", "film's_making": "The film is modelled by 8 cubic, periodic and stoichiometric cells of 180 atoms, with no surface and no hydrogen of their own. A learned potential cooled each from a melt, at 10 K/ps from 1,900 to 700 K, at no pressure. r²SCAN relaxed the cells to zero pressure, though a cube keeps a shear stress of about 1 GPa, and aged them: it put a vacancy (neutral, and +2) or a proton at each O, or a hydride beside each metal atom, relaxed, undid that and relaxed again, and kept any form that was over 0.04 eV lower with no O–O or metal–metal bond. A wider search can still find lower ones. A sputtered or ALD film isn't made so, and its structure may differ.", "known_errors": "Against PySCF's r²SCAN with all electrons in 11 small molecules, the gradients at In, Ga and Zn were on average 10 to 12% too small with the usual potentials, and 2 to 4% with semicore ones, which free the next s and p shells. With either they were about 4% too small at O, and 3% too large at H. In four cells of amorphous InGaZnO₄, semicore potentials raised In's by 10%, Ga's by 9% and Zn's by 4%. No value here is corrected for that. In five defects' cells with the usual potentials, a cutoff of 600 eV or four k-points moved an element's in r²SCAN by under 1% on average. No larger cell was tried, and no second code has repeated a film.", "lab_check": "Against seven measured couplings of Zn, Ga and O in crystalline oxides and hydroxides, r²SCAN's median miss was 20%, which misses our bar of 15%, LAK's 20% and HSE06's 18%. r²SCAN's were 20 to 26% too small at three Ga, 43% at the one Zn, and up to 17% too large at three O. With semicore potentials, which we tried afterwards, its median miss was 18%. We found none at In or H, or in a film.", "series": "Quadrupole couplings: added H atoms in amorphous In–Ga oxide (In:Ga = 3:1)", "cell": {"name": "cell 4, site 122", "atoms_with_no_defect": "In54 Ga18 O108", "side_Å": 13.26, "film's_density_g/cm³": 6.51}, "charge": "+1", "hydrogen_is": "a hydroxyl", "atoms_within_4_Å_of_the_defect_or_described_below,_by_their_numbers_in_this_cell,_xyz_in_Å": "H 180: 0.00 0.00 0.00; O 169: -0.33 -0.94 -0.10; O 154: 0.29 1.64 0.17; In 45: -1.55 -0.66 -1.83; In 7: -1.09 -1.42 2.02; In 14: 1.29 -2.06 -1.23; O 136: 2.33 -0.32 -1.50; O 163: -1.96 0.48 1.96; O 150: 0.68 -0.18 2.73; O 74: -0.37 0.84 -2.72; In 31: 1.68 1.51 1.82; In 37: -1.49 2.40 1.13; Ga 59: 0.87 2.95 -1.00; O 109: -3.27 0.06 -0.92; O 152: 2.72 -2.36 0.31; O 162: 3.44 0.89 0.74; O 99: -0.41 -2.50 -2.60; O 178: 0.36 -2.94 2.17; Ga 62: 3.70 -0.81 -0.09; O 75: -0.03 2.49 2.87; O 122: -2.69 2.70 -0.57; In 8: 1.86 0.64 -3.31; Ga 71: -3.71 -1.38 0.02; O 82: 2.25 2.45 -2.17", "about_this_form": ["The film doesn't go back once this defect is undone, so its changes include a lasting rearrangement."], "nuclei": [{"nucleus": "²H of atom 180", "is": "a hydroxyl's H", "neighbours_(and_how_many_O_each_metal_has)": "nearest O at 1.003 and 1.68 Å; its O has In at 2.13 Å (6 O), In at 2.27 Å (6 O), In at 2.30 Å (6 O)", "C_Q_MHz": {"r²SCAN": 0.187, "LAK": 0.185, "HSE06": 0.188}, "η": {"r²SCAN": 0.05, "LAK": 0.05, "HSE06": 0.05}}, {"nucleus": "¹⁷O of atom 169", "is": "a hydroxyl's O", "neighbours_(and_how_many_O_each_metal_has)": "In at 2.13 Å (6 O), In at 2.27 Å (6 O), In at 2.30 Å (6 O); H at 1.003 Å", "from_the_defect_Å": 1.0, "in_the_perfect_film": "In at 2.03 Å (5 O), In at 2.10 Å (6 O), In at 2.10 Å (6 O)", "moved_from_there_Å": 0.37, "in_the_perfect_film_in_r²SCAN": {"C_Q_MHz": 5.32, "η": 0.2}, "C_Q_MHz": {"r²SCAN": -3.79, "LAK": -4.12, "HSE06": -3.75}, "η": {"r²SCAN": 0.61, "LAK": 0.52, "HSE06": 0.65}}, {"nucleus": "¹¹⁵In of atom 14", "is": "the most changed metal within 4 Å", "neighbours": "O at 2.05, 2.11, 2.12, 2.20, 2.23 and 2.27 Å; nearest metal Ga at 2.85 Å", "from_the_defect_Å": 2.73, "in_the_perfect_film": "O at 2.08, 2.10, 2.15, 2.19, 2.21 and 2.34 Å; nearest metal Ga at 2.83 Å", "moved_from_there_Å": 0.26, "in_the_perfect_film_in_r²SCAN": {"C_Q_MHz": -169, "η": 0.71}, "C_Q_MHz": {"r²SCAN": -242, "LAK": -241, "HSE06": -256}, "η": {"r²SCAN": 0.7, "LAK": 0.69, "HSE06": 0.7}}], "other_atoms_within_4_Å": {"columns": "the atom (and its neighbours), its distance from the defect in Å, C_Q in MHz in the perfect film in r²SCAN, the same here in r²SCAN, LAK and HSE06, and η here in r²SCAN", "rows": ["O 154 (In2Ga, was In3Ga) 1.68 2.88 3.06 2.92 3.16 0.81", "In 45 (6 O, was 5 O) 2.49 273 178 175 184 0.06", "In 7 (6 O) 2.70 -122 -249 -249 -264 0.98", "O 136 (In2Ga) 2.78 5.22 5.16 4.86 5.34 0.62", "O 163 (In3) 2.81 3.80 -4.06 -3.81 4.29 0.98", "O 150 (In4) 2.82 2.21 2.29 2.15 2.41 0.45", "O 74 (In3) 2.87 5.57 5.66 5.35 5.90 0.42", "In 31 (5 O) 2.90 213 246 243 259 0.43", "In 37 (6 O) 3.04 72 -92 -91 -97 0.77", "Ga 59 (4 O) 3.23 19.8 19.0 19.2 19.7 0.57", "O 109 (In2Ga) 3.39 4.80 5.47 5.08 5.74 0.07", "O 152 (InGa2) 3.61 -4.84 -4.94 -4.71 -5.09 0.38", "O 162 (In2Ga) 3.63 5.63 5.35 5.05 5.59 0.06", "O 99 (In3Ga, was In2Ga) 3.63 4.89 4.18 3.98 4.32 0.74", "O 178 (In2Ga) 3.67 5.61 5.49 5.22 5.66 0.52", "Ga 62 (5 O) 3.78 -6.1 8.7 8.7 8.9 0.48", "O 75 (In4) 3.80 -1.97 -2.27 -2.09 -2.43 0.56", "O 122 (In2Ga, was In3Ga) 3.85 -2.52 5.30 4.92 5.56 0.46", "In 8 (6 O) 3.86 -160 -135 -134 -142 0.19", "Ga 71 (4 O) 3.96 27.9 31.0 31.1 32.2 0.57", "O 82 (In3Ga) 3.97 -2.02 2.18 2.02 2.33 0.86"]}, "run_times": ["r²SCAN ground state, with core levels and field gradients, in VASP, 2 runs (180 to 181 atoms): 423 to 552 s each on 16 vCPUs (AMD EPYC).", "LAK ground state, with core levels and field gradients, in VASP (181 atoms): 1,227 s on 16 vCPUs (AMD EPYC).", "HSE06 ground state, with core levels and field gradients, in VASP (181 atoms): 1,800 s on 16 vCPUs (Intel Xeon)."]}